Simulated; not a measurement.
{"formula": "In9GaBi2", "space_group": "P4/mmm", "property": "optical response and colour of a metal", "method": {"name": "r²SCAN", "program": "dft", "known_error": "In our tests on 21 metals, its reflectance near 633 nm missed the measured one by 4 percentage points in the median, but by 19 to 28 in copper, TiN and AuAl₂, and in an earlier test by 38 in VN."}, "notes": ["The spectrum is that of independent particles, without local fields or spin–orbit coupling. The free electrons' damping isn't calculated, but taken as 0.1 eV. The transitions between bands are smeared by 0.1 eV, and their lifetimes, which would smooth peaks and dips, are left out.", "A reflectance is a flat surface's at normal incidence, and the colour is that of its mirror reflection in daylight. They and ε are means over polarisations. The film is free-standing and has that mean ε, and the sunlight is AM1.5G. The sphere is far smaller than the wavelength, and a value for a range is a mean over photon energy. The dip is the lowest clear local minimum from 390 to 750 nm, and its place is only rough.", "The lowest plasmon is taken as the first energy at which ε₁ rises through zero with an ε₂ under 2, or under 5 if that zero is sharp. The strongest peak of energy loss can lie far higher. Over 8 eV ε₁ often grazes zero, so the plasmon can be many eV wide, and another zero could have counted. Its energy hasn't been tested against measurement."], "values": {"unscreened_plasma_energy_of_free_electrons_eV": 6.77, "least_unscreened_plasma_energy_over_polarisations_eV": 6.53, "polarisation_of_plasmon_and_onset": "none, as they are those of the mean ε", "lowest_plasmon_eV": 11.24, "interband_onset_eV": null, "reflectance_percent": {"450 nm": 83, "550 nm": 82, "633 nm": 83, "650 nm": 84}, "permittivity_at_633_nm": {"ε1": -31, "ε2": 21}, "dip_in_reflectance": {"wavelength_nm": 580, "reflectance_percent": 81}, "interband_ε2": {"0.5 eV": 208, "0.75 eV": 121, "1 eV": 71, "1.25 eV": 47, "1.5 eV": 32, "2 eV": 20, "3 eV": 8.5, "5 eV": 1.6}, "plasmonic_quality_−ε1/ε2_at_633_nm": 1.5, "colour_CIELAB": {"L*": 93, "a*": 0, "b*": 0, "C*": 0}, "sunlight_absorbed_by_an_opaque_piece_percent": 14, "daylight_through_a_10_nm_film_percent": 13, "width_of_hyperbolic_range_eV": 0.0, "absorption_of_a_small_sphere_in_water_um2_per_um3": {"400 to 700 nm": 6.0, "700 to 1350 nm": 1.3}, "mean_interband_ε2_from_800_to_2500_nm": 84}, "structure": {"cell": {"a": 4.948, "c": 13.224}, "sites": [["In", "1a", 0, 0, 0], ["In", "2e", 0, 0.5, 0.5], ["In", "2g", 0, 0, 0.3291], ["In", "4i", 0, 0.5, 0.1538], ["Ga", "1c", 0.5, 0.5, 0], ["Bi", "2h", 0.5, 0.5, 0.3232]], "relaxed_in": "r²SCAN", "starting_structure": "a calculated one from the Alexandria database"}, "ground_state": {"method": "r²SCAN", "program": "dft", "energy_above_hull_meV_per_atom": 90, "magnetic_order": "none"}, "notes_on_the_results": {"notes": ["The free electrons' plasma energy is 6.77 eV (6.5 across c and 7.2 along c). With the transitions between bands, the lowest plasmon lies at 11.24 eV, where the mean ε₁ rises through zero and ε₂, with the free electrons' part, is 0.16.", "The mean ε₂ of the transitions between bands is already over 1 at 0.3 eV, the lowest energy that is looked at, so no onset is given. A clear window, in which it stays under 1 just above the plasmon, is looked for only where the plasmon lies under 5 eV.", "The absorption of a small sphere of it in water has no strong, clear peak between 0.5 and 5 eV, but rises to 72 μm² per μm³ by 5 eV. The sphere's plasmon needs ε₁ near −3.5 and a small ε₂."]}, "run_times": {"this_property": ["r²SCAN single point with independent-particle optics (12 atoms, 196 k-points, 98-point k-mesh for the optics, 171 bands, k·p interpolation between the k-points): 2.4 min on 4 vCPUs (AMD EPYC)."]}}